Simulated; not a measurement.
{"formula": "Cr4SiSe8", "space_group": "F-43m", "property": "phonon spectrum", "method": {"name": "harmonic phonons by finite displacements in r²SCAN", "program": "The DFT code for the forces and phonopy 4.13 for the interpolation, with our own scripts for the force constants and sums", "known_error": "In our tests of r²SCAN on magnetic insulators, mostly with a U, the highest optical frequency at Γ, without any longitudinal shift, was typically 1% from the measured one and at worst 35% (17 crystals), and the entropy, which lacks the spins' part, up to 22% too low (4)."}, "notes": ["The force constants are from frozen waves at 4 distinct wavevectors, on a superlattice that is at least 14 Å across.", "Its magnetic state has less symmetry than its space group, as has any distortion that comes with it, which can split modes, and where it makes two kinds of one named point, the softer is listed.", "The sums over the modes are given whether or not the crystal survives to each temperature, and leave out anharmonicity, thermal expansion and the spins' part.", "An instability between the calculated wavevectors could be missed, as could a weak one to a uniform strain.", "The Debye temperature is that of a Debye spectrum with the same mean frequency, and can lie far from the usual one, which rests on the sound waves.", "The dispersion's lines are in the reciprocal axes of the conventional cell, and run from Γ up to the wave that doubles the primitive cell. A point with * is interpolated, which is least sure for the lowest branches, and can make a real mode imaginary. The moments make some equivalent directions unlike. Each line is only one of those, and its indices don't say which. Without the LO–TO splitting, its longitudinal modes may be too low at ζ = 0, and any interpolated point is less sure.", "The remaining notes are on the crystal's structure and ground state.", "r²SCAN can choose the wrong magnetic order, or give one to a crystal that really has none."], "caution": "Some of these results are doubtful; see the notes after them.", "values": {"has_imaginary_modes": false, "highest_frequency_cm-1": 367, "optical_frequencies_at_gamma_cm-1": [93, 93, 94, 110, 110, 115, 128, 128, 130, 134, 135, 135, 138, 140, 145, 146, 174, 182, 183, 183, 209, 241, 243, 245, 245, 246, 258, 258, 262, 283, 283, 286, 294, 362, 362, 362], "frequencies_at_zone_boundary_cm-1": {"L": [50, 50, 75, 77, 88, 93, 109, 111, 117, 117, 118, 133, 141, 143, 144, 151, 152, 160, 161, 165, 172, 172, 181, 196, 241, 242, 242, 247, 249, 257, 259, 263, 271, 272, 288, 295, 354, 354, 365], "X": [56, 60, 79, 87, 88, 102, 109, 110, 124, 127, 128, 130, 133, 137, 140, 141, 147, 160, 160, 171, 171, 174, 179, 198, 241, 242, 245, 247, 251, 256, 258, 263, 268, 276, 276, 294, 347, 348, 367]}, "dispersion_cm-1": {"(ζ, 0, 0)": {"ζ = 0": [0, 0, 0, 93, 93, 94, 110, 110, 115, 128, 128, 130, 134, 135, 135, 138, 140, 145, 146, 174, 182, 183, 183, 209, 241, 243, 245, 245, 246, 258, 258, 262, 283, 283, 286, 294, 362, 362, 362], "ζ = 1/2*": [36, 40, 60, 90, 90, 98, 108, 108, 111, 121, 129, 130, 131, 142, 143, 145, 148, 148, 156, 173, 176, 177, 181, 202, 241, 243, 244, 245, 246, 259, 259, 262, 278, 280, 281, 293, 355, 356, 364], "ζ = 1": [56, 60, 79, 87, 88, 102, 109, 110, 124, 127, 128, 130, 133, 137, 140, 141, 147, 160, 160, 171, 171, 174, 179, 198, 241, 242, 245, 247, 251, 256, 258, 263, 268, 276, 276, 294, 347, 348, 367]}, "(ζ, ζ, 0)": {"ζ = 0": [0, 0, 0, 93, 93, 94, 110, 110, 115, 128, 128, 130, 134, 135, 135, 138, 140, 145, 146, 174, 182, 183, 183, 209, 241, 243, 245, 245, 246, 258, 258, 262, 283, 283, 286, 294, 362, 362, 362], "ζ = 1/2*": [46, 52, 78, 78, 92, 93, 105, 106, 116, 116, 126, 137, 137, 144, 146, 148, 149, 154, 163, 168, 173, 173, 180, 198, 241, 242, 242, 246, 248, 255, 257, 264, 271, 276, 283, 294, 353, 355, 361], "ζ = 1": [57, 57, 78, 87, 87, 101, 108, 108, 123, 126, 126, 132, 133, 137, 143, 144, 146, 161, 161, 171, 171, 174, 180, 198, 240, 242, 244, 244, 252, 253, 258, 258, 270, 273, 273, 298, 348, 348, 366]}, "(ζ, ζ, ζ)": {"ζ = 0": [0, 0, 0, 93, 93, 94, 110, 110, 115, 128, 128, 130, 134, 135, 135, 138, 140, 145, 146, 174, 182, 183, 183, 209, 241, 243, 245, 245, 246, 258, 258, 262, 283, 283, 286, 294, 362, 362, 362], "ζ = 1/4*": [31, 31, 59, 88, 89, 90, 108, 110, 120, 121, 123, 128, 138, 139, 140, 145, 146, 154, 154, 170, 179, 179, 181, 203, 241, 242, 243, 246, 246, 258, 260, 262, 277, 279, 286, 294, 358, 358, 363], "ζ = 1/2": [50, 50, 75, 77, 88, 93, 109, 111, 117, 117, 118, 133, 141, 143, 144, 151, 152, 160, 161, 165, 172, 172, 181, 196, 241, 242, 242, 247, 249, 257, 259, 263, 271, 272, 288, 295, 354, 354, 365]}}, "density_of_states": {"bin_width_cm-1": 20, "percent_of_modes": [0, 1, 4, 4, 7, 9, 9, 13, 10, 4, 1, 0, 17, 8, 5, 0, 0, 5, 3]}, "mean_frequency_cm-1": 186, "mean_frequency_by_element_cm-1": {"Cr": 220, "Si": 320, "Se": 153}, "debye_temperature_of_the_mean_frequency_K": 358, "widest_gap_cm-1": 49, "branch_groups": [{"branches": 23, "range_cm-1": [0, 183], "kinetic_energy_percent": {"Se": 84, "Cr": 14}}, {"branches": 1, "range_cm-1": [196, 209], "kinetic_energy_percent": {"Se": 99}}, {"branches": 12, "range_cm-1": [239, 298], "kinetic_energy_percent": {"Cr": 72, "Se": 27}}, {"branches": 3, "range_cm-1": [347, 367], "kinetic_energy_percent": {"Si": 83, "Se": 13}}], "zero_point_energy_meV_per_atom": 34.7, "vibrational_free_energy_meV_per_atom": {"50 K": 34, "100 K": 31, "200 K": 14, "298 K": -14, "600 K": -141, "1000 K": -369}, "vibrational_entropy_J_per_K_mol_atoms": {"50 K": 2.9, "100 K": 10.0, "200 K": 22.6, "298 K": 31.5, "600 K": 48.2, "1000 K": 60.8}, "isochoric_heat_capacity_J_per_K_mol_atoms": {"50 K": 6.2, "100 K": 14.5, "200 K": 21.1, "298 K": 23.1, "600 K": 24.5, "1000 K": 24.8}, "isochoric_specific_heat_at_298_K_J_per_g_K": 0.346, "mean_on_site_force_constant_N_per_m": {"Cr": 165, "Si": 182, "Se": 127}, "rms_displacement_along_one_axis_at_298_K_Å": {"Cr": 0.089, "Si": 0.083, "Se": 0.089}, "rms_displacement_along_one_axis_at_0_K_Å": {"Cr": 0.044, "Si": 0.048, "Se": 0.041}}, "structure": {"cell": {"a": 10.414}, "sites": [["Cr", "16e", 0.3825, 0.3825, 0.3825], ["Si", "4a", 0, 0, 0], ["Se", "16e", 0.1294, 0.1294, 0.1294], ["Se", "16e", 0.6183, 0.6183, 0.6183]], "relaxed_in": "r²SCAN", "starting_structure": "a calculated one, made by putting other elements into a structure from the Materials Project or the Crystallography Open Database and relaxing it with the learned potential PET-OMat"}, "ground_state": {"method": "r²SCAN", "program": "dft", "energy_above_hull_meV_per_atom": 40, "magnetic_order": "antiferromagnetic"}, "notes_on_the_results": {"notes": ["No Born charges could be had, so the LO–TO splitting is left out near Γ, and the top of each band of modes may be too low. So may the highest frequency, and any gap between the bands may be too wide or not be real.", "The zone's boundary is listed only where a wave doubles the cell. The softest mode there has 72% of its kinetic energy on Se and 28% on Cr, and moves the atoms mostly across the wavevector.", "The forces are those of its calculated antiferromagnetic order at 0 K.", "The remaining notes are on the crystal's structure and ground state.", "Without a U, the gap in r²SCAN of a compound with moments on an open d shell can be several times too narrow."]}, "run_times": {"this_property": ["r²SCAN single point, 55 runs (spin-polarised): from 32 s (26 atoms, 108 k-points) to 3.1 min (52 atoms, 54 k-points) on 16 vCPUs (AMD EPYC), summing to 2.0 h.", "PBEsol+U single point, 7 runs (26 atoms, spin-polarised): from 25 s to 80 s (both of those: 3×3×3 k-mesh) on 4 vCPUs (AMD EPYC), summing to 7.3 min.", "PBEsol+U single point (26 atoms, 128 k-points, spin-polarised): 30 s on 16 vCPUs (AMD EPYC).", "PBEsol+U search for the lowest filling of the orbitals (26 atoms, 4 k-points, spin-polarised, light settings): 14 s on 4 vCPUs (AMD EPYC).", "PBEsol+U relaxation (26 atoms, 36 k-points, spin-polarised, 5 steps): 31 s on 16 vCPUs (AMD EPYC).", "PBEsol+U single point with band energies, 2 runs (26 atoms, 72 k-points, spin-polarised): 20 s (bands at 3 k-points) and 60 s (bands at 45 k-points) on 16 vCPUs (AMD EPYC).", "phonopy, phonon spectrum and thermal properties from given force constants (13 atoms): 2 s on 4 vCPUs (AMD EPYC).", "phonopy, phonon density of states from given force constants (13 atoms): 2 s on 4 vCPUs (AMD EPYC).", "phonopy, phonon dispersion from given force constants (13 atoms): 1 s on 4 vCPUs (AMD EPYC).", "Together these used 34 vCPU-hours."]}}